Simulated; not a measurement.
{"formula": "KNaBi2Ti4O12", "space_group": "Amm2", "property": "relaxed structure and formation energy", "method": {"name": "r²SCAN", "program": "dft", "known_error": "On oxides and halides in our tests, it missed measured formation enthalpies by 0.07 eV per atom and volumes by 1% on average. Its competing phases and elements may have used any of our builds. Put on one zero, their energies agreed within 0.13 meV per atom in nine of ten, but about one magnetic run in fifty ended in another state."}, "notes": ["The values with spin–orbit coupling rest on a further run, with no atom moved. All the others leave it out. In our tests on four compounds of Pb, formation energies lay 0.12 eV per atom below measured enthalpies on average without the coupling, and 0.03 below with it.", "The hull is built from a list of measured and predicted phases of these elements, in the same method. Most of those were relaxed by a learned potential and then loosely by DFT, which in a few left the potential's cell as it was.", "In our tests the cohesive energies of 22 transition metals missed by 0.4 eV per atom on average, and a compound carries its elements' errors in proportion.", "Without spin–orbit coupling, which lowers free atoms of Tl, Pb, Bi and Po, the cohesive energy is too high.", "A label such as Bi1 counts that element's sites, in the structure's order.", "The relaxed crystal is itself among the listed phases, one from the Materials Project.", "With spin–orbit coupling a gap in r²SCAN is usually too narrow, so it needn't be nearer the real one than the gap without."], "caution": "Some of these results are doubtful; see the notes after them.", "values": {"formation_energy_eV_per_atom": -2.649, "energy_above_hull_meV_per_atom": 20, "cohesive_energy_eV_per_atom": 5.61, "band_gap_eV": 2.92, "density_g_per_cm3": 5.59, "volume_Å3_per_atom": 12.84, "magnetic_order": "none", "formation_energy_with_spin_orbit_eV_per_atom": -2.602, "band_gap_with_spin_orbit_eV": 2.8, "dimensions_of_bonding": 3, "is_polar": true, "nearest_neighbours_Å": {"Ti–O": 1.73, "Bi–O": 2.23, "Na–O": 2.43, "K–O": 2.67}, "neighbours": {"K": "12 O at 2.67 to 3.11 Å [KO₁₂ cuboctahedron]", "Na": "8 O (2 at 2.43, 2 at 2.51 and 4 at 2.69 Å)", "Bi1 and Bi2": "8 O (4 at 2.23 to 2.29 and 4 at 2.81 to 2.88 Å)", "Ti": "5 O (1 at 1.73, 2 at 1.96 and 2 at 1.97 Å) [TiO₅ square pyramid]", "O1": "2 Ti at 1.97 Å (157° apart), 1 Bi at 2.29 Å, 1 Na at 2.51 Å and 1 K at 3.08 Å", "O2": "2 Ti at 1.96 Å (147° apart), 1 Bi at 2.23 Å and 1 K at 2.67 Å", "O3": "2 Ti at 1.97 Å (154° apart), 1 Bi at 2.26 Å and 2 K at 2.75 and 3.11 Å", "O4": "2 Ti at 1.96 Å (149° apart), 1 Bi at 2.26 Å and 1 Na at 2.43 Å", "O5": "1 Ti at 1.73 Å, 1 Na at 2.69 Å, 2 Bi at 2.81 and 2.88 Å and 1 K at 2.82 Å"}, "shortest_distances_of_other_pairs_Å": {"Bi–Ti": 3.23, "Na–Ti": 3.34, "K–Ti": 3.42, "Ti–Ti": 3.75, "Na–Bi": 3.81, "K–Bi": 3.81}, "lowest_mixture_of_other_formulas": [{"formula": "KBiTi2O6", "space_group": "Pmm2", "share_of_atoms": 0.5, "formation_energy_eV_per_atom": -2.682, "structure_is_from": "our own calculations"}, {"formula": "Na4Ti5O12", "space_group": "P-3", "share_of_atoms": 0.263, "formation_energy_eV_per_atom": -2.984, "structure_is_from": "the Materials Project"}, {"formula": "Bi4Ti3O12", "space_group": "Aea2", "share_of_atoms": 0.237, "formation_energy_eV_per_atom": -2.29, "structure_is_from": "the Materials Project"}], "energy_above_that_mixture_meV_per_atom": 20}, "structure": {"cell": {"a": 7.62, "b": 7.616, "c": 8.847}, "sites": [["K", "2a", 0, 0, 0.0043], ["Na", "2b", 0.5, 0, 0.4597], ["Bi", "2a", 0, 0, 0.4354], ["Bi", "2b", 0.5, 0, 0.9447], ["Ti", "8f", 0.2521, 0.2535, 0.2384], ["O", "4c", 0.2426, 0, 0.283], ["O", "4c", 0.2594, 0, 0.8008], ["O", "4d", 0, 0.2417, 0.2879], ["O", "4e", 0.5, 0.2427, 0.7969], ["O", "8f", 0.2554, 0.2355, 0.5432]], "relaxed_in": "r²SCAN", "before_relaxation": {"source": "a calculated one from the Materials Project", "space_group": "Amm2", "cell": {"a": 7.774, "b": 7.779, "c": 8.513}, "sites": [["K", "2a", 0, 0, 0], ["Na", "2b", 0.5, 0, 0.4825], ["Bi", "2a", 0, 0, 0.4431], ["Bi", "2b", 0.5, 0, 0.946], ["Ti", "8f", 0.2526, 0.25, 0.2426], ["O", "4c", 0.2435, 0, 0.2909], ["O", "4c", 0.2628, 0, 0.7872], ["O", "4d", 0, 0.2382, 0.2866], ["O", "4e", 0.5, 0.2447, 0.7924], ["O", "8f", 0.2552, 0.249, 0.5368]]}}, "notes_on_the_results": {"notes": ["DFT reaches this structure both by itself and after a learned potential has taken the relaxation's first steps. No distortion of lower symmetry was looked for, except any that an order of spins or orbitals brings, so the crystal may be unstable against one.", "Through its 8 O, Na shares faces with 4 Bi, edges with 4 Ti, and corners with 4 Ti. Through its 8 O, each Bi shares faces with 2 Na, edges with 4 Ti, and corners with 4 Bi and 4 Ti. Through its 5 O, Ti shares edges with 1 Na and 2 Bi, and corners with 1 Na, 2 Bi and 4 Ti (Ti–O–Ti 147 to 157°). That count leaves out K.", "The formation energy is relative to bcc K, bcc Na, rhombohedral Bi, ω-Ti (lower in r²SCAN than its usual form) and O₂ molecules.", "Learned potentials relaxed some other structures of this formula and put them higher, and DFT didn't calculate them, so one may still be lower. The nearest is in space group Cm, and is estimated to lie about 20 meV per atom higher.", "No moments survive from a start with parallel spins.", "Whether the band gap is direct is left open, since the calculated cell is nearly 2 copies of a smaller one, whose bands it folds together.", "Without spin–orbit coupling, a wide gap in r²SCAN of an oxide of Bi is typically within about 10% of the measured edge of absorption."]}, "run_times": {"relaxation_and_ground_state": ["r²SCAN single point, 4 runs (20 atoms): from 9 s (32 k-points) to 51 s (150 k-points) on 4 vCPUs (Intel Xeon), summing to 1.9 min.", "r²SCAN relaxation, 2 runs (20 atoms, 7 steps): 27 s (36 k-points) and 38 s (32 k-points) on 4 vCPUs (Intel Xeon).", "r²SCAN single point with band energies (20 atoms, 36 k-points, bands at 53 k-points): 19 s on 16 vCPUs (Intel Xeon).", "r²SCAN single point with band energies (20 atoms, 36 k-points, bands at 4 k-points): 11 s on 4 vCPUs (Intel Xeon).", "r²SCAN+SOC single point with band energies, 2 runs (20 atoms, 32 k-points): 28 s (bands at 8 k-points) and 40 s (with a search for the band edges over many further k-points) on 16 vCPUs (Intel Xeon).", "Together these used 36 vCPU-minutes."]}}